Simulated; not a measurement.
{"formula": "Hf3Fe2Ga4", "space_group": "C2/m", "property": "plasma frequency and Fermi velocity", "method": {"name": "r²SCAN", "program": "The DFT code and BoltzTraP2 26.3.1", "known_error": "In our tests on 28 metals, its plasma frequencies missed the measured ones by 13% in the median and were mostly too high, most of all in the magnets Fe and FeSn, at 1.7 and 2.6 times the measured."}, "notes": ["BoltzTraP2 interpolated the bands from 3028 irreducible k-points. The sums over the Fermi surface are at 300 K, without spin–orbit coupling, averaged over magnetic domains. The plasma frequency is Drude's, unscreened. All electrons are taken to have one mean free path λ, which isn't calculated. Correlations that make electrons heavier are left out.", "These are the figures of the magnetic order that is given, and can change much with that order.", "The remaining notes are on the crystal's structure and ground state.", "r²SCAN puts the magnetic metals Cr, Fe and Co too low in energy beside many of their compounds, so one that has been made can seem unstable, most of all where that element is among its competing phases.", "r²SCAN can give a metal moments that are too large, or that the real one lacks, and can choose the wrong order."], "caution": "The crystal's structure or ground state is in some doubt; see the notes after the results.", "values": {"plasma_frequency_eV": 2.15, "rms_fermi_velocity_1e5_m_per_s": 2.69, "resistivity_times_mean_free_path_1e-16_ohm_m2": 31.2, "lowest_plasma_frequency_eV": 1.95, "highest_plasma_frequency_eV": 2.39, "resistivity_times_mean_free_path_along_best_axis_1e-16_ohm_m2": 26.3, "resistivity_times_mean_free_path_along_worst_axis_1e-16_ohm_m2": 35.2}, "structure": {"cell": {"a": 9.829, "b": 4.229, "c": 7.981, "beta": 116.85}, "sites": [["Hf", "2a", 0, 0, 0], ["Hf", "4i", 0.3424, 0, 0.3247], ["Fe", "4i", 0.3495, 0, 0.6802], ["Ga", "4i", 0.0709, 0, 0.3961], ["Ga", "4i", 0.2921, 0, 0.9458]], "relaxed_in": "r²SCAN", "starting_structure": "a calculated one from the Alexandria database"}, "ground_state": {"method": "r²SCAN", "program": "dft", "energy_above_hull_meV_per_atom": 63, "magnetic_order": "antiferromagnetic"}, "notes_on_the_results": {"notes": ["The plasma frequency is 2.39 eV normal to the bc plane, 2.08 along b and 1.95 along c, with a root mean square of 2.15. On their own k-mesh, these sums have 0.40 states per eV and atom at the Fermi level.", "The resistivity times λ is 26.3 × 10⁻¹⁶ Ω m² at 2° from the normal to the bc plane, 33.6 along b and 35.2 at 2° from c, with a harmonic mean of 31.2.", "The remaining notes are on the crystal's structure and ground state.", "A non-collinear magnetic order, of which none was calculated, is likely to be lower.", "In its magnetic order, a distortion strains the crystal by up to 0.3%, which is averaged out in the structure that is given."]}, "run_times": {"this_property": ["r²SCAN single point with band energies, 13 runs (18 atoms, 315 k-points, spin-polarised): from 77 s (bands at 141 k-points) to 2.8 min (bands at 320 k-points) on 16 vCPUs (AMD EPYC), summing to 30 min.", "BoltzTraP2, band interpolation and Boltzmann transport, 4 runs (18 atoms, 14 bands): from 3 s (141 irreducible k-points) to 43 s (3,028 irreducible k-points) on 4 vCPUs (Intel Xeon), summing to 55 s.", "Together these used 8.1 vCPU-hours."]}}